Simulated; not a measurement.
{"formula": "CaOBr2", "space_group": "Cm", "property": "effective masses", "method": {"name": "r²SCAN without spin–orbit coupling or phonons, as the bare bands' conductivity masses, averaged over each edge's carriers at 300 K", "program": "The DFT code and BoltzTraP2 26.3.1", "known_error": "In our tests against HSE06 with spin–orbit coupling, r²SCAN's mean masses were 8% off for the electrons of 12 semiconductors and 13% off for the holes of nine, which were mostly too light."}, "notes": ["The layers lie in the ab plane.", "A carrier's mass is the harmonic mean over directions.", "The distance to the next band is the least at one k-point, among the states within 0.1 eV of the edge.", "Coordinates of k are in the reciprocal axes of the conventional cell.", "The remaining notes are on the crystal's structure and ground state.", "The gap of a halide in r²SCAN is typically 25 to 35% too narrow, by our tests."], "structure": {"cell": {"a": 6.921, "b": 3.939, "c": 7.043, "beta": 94.68}, "sites": [["Ca", "2a", 0, 0, 0], ["O", "2a", 0.338, 0, 0.0897], ["Br", "2a", 0.4534, 0, 0.3411], ["Br", "2a", 0.6486, 0, 0.7361]], "relaxed_in": "r²SCAN", "starting_structure": "a calculated one from the Alexandria database"}, "values": {"electron_mass_mₑ": 0.7, "electron_masses_by_direction_mₑ": {"at 20° from [101]": 0.29, "along b": 1.6, "at 21° from [10−1]": 6.2}, "electron_mass_within_layers_mₑ": 1.6, "electron_density_of_states_mass_mₑ": 1.5, "effective_density_of_conduction_states_at_300_K_per_cm3": 4.6e+19, "conduction_bottom_at": "zone-boundary point k = (0, 0, 0.5)", "distance_to_the_next_conduction_band_eV": 3.19, "hole_mass_mₑ": 1.4, "hole_masses_by_direction_mₑ": {"along b": 0.8, "at 13° from [101]": 1.2, "at 14° from [10−1]": 12}, "hole_mass_within_layers_mₑ": 1.3, "hole_density_of_states_mass_mₑ": 2.2, "effective_density_of_valence_states_at_300_K_per_cm3": 8.3e+19, "valence_top_at": "Γ", "distance_to_the_next_valence_band_eV": 0.17}, "ground_state": {"method": "r²SCAN", "program": "dft", "energy_above_hull_meV_per_atom": 34, "magnetic_order": "none"}, "notes_on_the_results": {"notes": ["The remaining notes are on the crystal's structure and ground state.", "The crystal's relaxation began in space group P1 with 4 atoms in the primitive cell, and ended within 0.03 Å of the higher symmetry of space group Cm."]}, "run_times": {"this_property": ["r²SCAN single point with band energies, 5 runs (4 atoms, 108 k-points): from 11 s (bands at 320 k-points) to 19 s (bands at 262 k-points) on 4 vCPUs (Intel Xeon), summing to 71 s.", "BoltzTraP2, band interpolation and Boltzmann transport (4 atoms, 4 bands, 818 irreducible k-points): 27 s on 4 vCPUs (AMD EPYC).", "Together these used 6.5 vCPU-minutes."]}}